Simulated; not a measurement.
{"formula": "Zn2OS", "space_group": "I-42d", "property": "point defect", "of": {"defect": "O vacancy"}, "method": {"name": "r²SCAN supercell at one k-point, searched from several starting structures in PBEsol, corrected for its size, and set against HSE06's band edges", "program": "VASP 6.6.1, with our DFT code for the band edges and the permittivity, and pydefect 0.10.1 for the correction", "known_error": "Seven anion vacancies' levels were 0.6 eV from measured ones on average; formation energies were 0.5 eV off for Schottky and Frenkel pairs, nearly all in halides, and a like calculation of neutral oxygen vacancies was 0.8 eV off."}, "notes": ["Charges from +2 to 0 were calculated, in a supercell of 64 atoms whose images lie 9.9 Å apart. There, at one mean-value k-point, away from Γ, VASP relaxed seven defect structures with PBEsol, and then, with r²SCAN, the best at each charge that the defect held. A relaxation stops, often at its first step in the second functional, once it is predicted to gain under 4 meV more in the first or 8 meV in the second, and that gain is counted. One that runs out of steps may have up to 50 meV left. The size correction (after Kumagai and Oba) uses a static permittivity of 9.4 to 9.7 by axis.", "The remaining notes are on the crystal's structure and ground state.", "The gap of an oxide of Zn, Cd, In or tetravalent Sn in r²SCAN is often half the real one."], "caution": "Some of these results are doubtful; see the notes after them.", "structure": {"cell": {"a": 4.958, "c": 9.901}, "sites": [["Zn", "8d", 0.1943, 0.25, 0.125], ["O", "4a", 0, 0, 0], ["S", "4b", 0, 0, 0.5]], "relaxed_in": "r²SCAN", "starting_structure": "a calculated one from the Open Quantum Materials Database"}, "values": {"host_band_gap_eV": 2.56, "stable_charges": [2, 0], "further_charges_may_be_stable": true, "transition_levels": [{"charges": "+2/0", "above_valence_band_eV": 1.38, "below_conduction_band_eV": 1.18}], "formation_energy_with_fermi_level_at_valence_band_top_eV": {"+2": -1.61, "+1": 0.13, "0": 1.16}, "formation_energy_with_fermi_level_in_mid_gap_eV": 0.95, "growth_for_these_energies": {"favours_the_defect": "most", "chemical_potentials_from_elements_at_0_K_eV": {"O": -3.27}, "in_equilibrium_with": ["the phases into which the crystal would decompose, in its place", "elemental Zn", "solid ZnO from the Materials Project"]}, "opposite_growth": {"chemical_potentials_from_elements_at_0_K_eV": {"O": -1.86}, "in_equilibrium_with": ["the phases into which the crystal would decompose, in its place", "solid ZnS from the Materials Project", "solid ZnSO₄ from the Materials Project"], "adds_to_formation_energy_eV": 1.42}, "capture_of_a_carrier": {"charge_before": 1, "captures": "electron", "zero_phonon_line_eV": 1.53, "relaxation_energy_eV": 1.1, "mean_phonon_energy_meV": 19, "huang_rhys_factor": 59.1, "classical_barrier_to_nonradiative_capture_eV": 0.04, "emission_peak_if_radiative_eV": null, "emission_width_at_300_K_eV": null}}, "ground_state": {"method": "r²SCAN", "program": "our DFT code", "energy_above_hull_meV_per_atom": 65, "magnetic_order": "none"}, "notes_on_the_results": {"notes": ["Aligned by the mean electrostatic potential, HSE06's valence-band top lies 0.57 eV below r²SCAN's, and its conduction-band bottom 0.26 eV above r²SCAN's, whose gap is 1.73 eV with the supercell's settings. Unless it is said below, a deep level stays put while those edges move, so its depth changes by that edge's shift.", "The level (+2/0) takes more than one electron at once (negative U), and there the charge +1 lies 0.35 eV higher.", "At a charge of +2, its 4 nearest Zn (at first 2.00 Å away) move about 0.6 Å outwards. At a charge of 0, its 4 nearest Zn (at first 2.00 Å away) move about 0.2 Å inwards.", "These energies put the crystal 65 meV per atom above its competing phases of other formulas, so it is taken as level with them, which narrows the chemical potentials' range or fixes them.", "At a charge of +1 the defect can capture an electron from the conduction-band bottom, which frees 1.53 eV. The atoms then move, by 6.4 amu^½ Å in mass-weighted distance, and give 1.10 eV to phonons, so the emission peaks at 0.43 eV. Of that relaxation, 0.16 eV is the correction for the cell's size, mostly for the ions' polarisation beyond it. The motion and its forces are only those within the cell. By the forces that set off that motion, the phonons' mean energy is 19 meV, and so the Huang–Rhys factor is 59. That makes the band 0.34 eV wide at half its height in the cold, and 0.57 eV at 300 K. The two states' parabolas cross 0.04 eV up, which is the classical barrier to capture without light. Any error in HSE06's gap passes into these energies. This capture is at the level (+1/0), 1.03 eV above the valence-band top and 1.53 eV below the conduction-band bottom. That isn't among the levels above, since the state at a charge of +1 misses being stable by 0.35 eV where it comes nearest. In that state, with one unpaired electron and 61% of the atoms' spin on four Zn and four S, its 4 nearest Zn (at first 2.00 Å away) move about 0.2 Å outwards. Stiff modes rule the phonons' mean energy, so the Huang–Rhys factor is a lower bound. By these energies so much of what the capture frees goes to phonons that it would hardly give light, so its peak and width are only for information. In our tests in GaN, this method's emission peaks were 0.15 to 0.9 eV too low.", "No run was made at a negative charge, since the search stops where PBEsol shows no level of the defect's own for more electrons, so such a state isn't ruled out.", "O₂ is taken as no richer than at 1000 K and 1 bar, and all else is at 0 K. With the Fermi level less than 0.80 eV above the valence-band top its energy is below zero, so it would form until it had pushed the Fermi level back. No growth is in equilibrium with so unstable a crystal. Its own atoms' chemical potentials are on average 0.07 eV higher than those that are used, and one element's may be many times that, which would shift the formation energies, but not the levels.", "HSE06 often makes so wide a gap too narrow, by a few tenths of an eV or, in the widest, by over 2 eV, so levels may lie further from one edge or both than is given, and one just inside the true gap may be missed. The edges' error also passes into the formation energies of charged states, and of those with a shallow or localised carrier."]}, "run_times": {"this_property": ["Our DFT code, r²SCAN single point (8 atoms, 75 k-points): 6 s on 4 vCPUs (Intel Xeon).", "Our DFT code, HSE06 single point with band energies (8 atoms, 75 k-points, bands at 1 k-point): 17 s on 16 vCPUs (AMD EPYC).", "Our DFT code, r²SCAN single point with band energies (8 atoms, 147 k-points, bands at 4 k-points): 8 s on 4 vCPUs (AMD EPYC).", "Our DFT code, r²SCAN DFPT Γ-point phonons, permittivity and Born charges with their ground state (8 atoms, 128 k-points, 432-point k-mesh for the density and further k-points of its own for the field's response): 28 s on 16 vCPUs (AMD EPYC).", "pydefect, finite-size charge corrections, 7 runs: 2 to 6 s each on 4 vCPUs, summing to 19 s.", "Its runs, timed or not, include those on the perfect crystal, and any on an element, but not those behind its hull of competing phases."]}}